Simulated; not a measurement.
{"formula": "SrAg7Zn5", "space_group": "Imm2", "property": "Bader charges", "method": {"name": "r²SCAN, with Bader's analysis of the density", "program": "our DFT code", "known_error": "In our tests on over 100 crystals, our DFT code's and VASP's mean charges of an element differed by 0.01 e in the median, and by about 0.3 e at most, in perchlorates, where our DFT code's match a calculation with all the electrons."}, "notes": ["Sites are numbered by element in the order of the structure's list, and are given only where an element's atoms differ by 0.05 e or more.", "A Bader charge is not an oxidation state: in a salt it's usually smaller, and in an alloy it also counts how the atoms share the space.", "Our own script averages the atoms' charges, and gives any maximum of the density on a bond between two like atoms of a non-metal or metalloid to those atoms.", "Electrons between the atoms, as in an electride, count as an atom's unless the density has a maximum there."], "values": {"mean_charges_e": {"Sr": 1.39, "Ag": -0.26, "Zn": 0.09}, "charges_of_unlike_sites_e": {"Ag1": -0.27, "Ag2": -0.16, "Ag3": -0.31, "Ag4": -0.34, "Ag5": -0.21, "Zn1": 0.04, "Zn2": 0.1}, "mean_basin_volumes_Å3": {"Sr": 18.1, "Ag": 19.4, "Zn": 14.8}}, "structure": {"cell": {"a": 5.206, "b": 9.328, "c": 9.384}, "sites": [["Sr", "2a", 0, 0, 0], ["Ag", "2a", 0, 0, 0.3476], ["Ag", "2a", 0, 0, 0.6488], ["Ag", "2b", 0, 0.5, 0.2783], ["Ag", "4d", 0, 0.2832, 0.5057], ["Ag", "4d", 0, 0.3506, 0.0024], ["Zn", "2b", 0, 0.5, 0.7344], ["Zn", "8e", 0.2502, 0.2531, 0.754]], "relaxed_in": "r²SCAN", "starting_structure": "a calculated one from the Alexandria database"}, "ground_state": {"method": "r²SCAN", "program": "our DFT code", "energy_above_hull_meV_per_atom": 9, "magnetic_order": "none"}, "run_times": {"this_property": ["Our DFT code, r²SCAN single point with Bader charges (13 atoms, 384 k-points): 27 s on 16 vCPUs (AMD EPYC)."]}}